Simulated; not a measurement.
{"material": "amorphous Al₅₈La₃₆B₆ oxynitride with 39% N", "family": "silicate glasses and oxynitrides", "design": {"base": "Al", "second": "La", "second_percent": 36, "third": "B", "third_percent": 6, "fourth": null, "fourth_percent": 0, "nitrogen": 39}, "nominal_atomic_percent": {"Al": 25.72, "B": 2.66, "La": 15.96, "N": 21.71, "O": 33.95}, "method": "One cell of this glass, which learned potentials quenched from the melt and DFT then relaxed. One cell's values scatter about the glass's. Springs kept the hot anions from pairing. So fast a quench leaves more disorder than a real glass has, and the composition may really crystallise or unmix. VASP then calculated the cells in r²SCAN+rVV10 at one k-point, without spin. A cell counts as relaxed if no force is over 0.15 eV/Å. A learned potential proposes how the ions follow a strain or a field, and directions in which it slides are pinned. That can leave one cell's modulus a fifth too high. The moduli are Voigt's averages, an upper bound. Neighbours are counted within 1.32 times the cation's usual distance to its three nearest anions, and their means are over the cations. The mean bond length averages each kind of bond's median. The formation energy is from the elements' crystals and molecules, whose runs had their own cutoff and k-meshes, with no correction. The electrons' responses are plain r²SCAN's. The spectrum is of independent electrons on a finer mesh, with the empty bands raised by HSE06's shift. Tauc's line is fitted where α is 30,000 to 200,000 per cm, and no gap is given where it ends well below the cells' lowest transitions. The index is at 633 nm, from ε∞ in a finite field, with that spectrum's dispersion.", "check_against_measurements": {"summary": "Against measurements on dense films and bulk glasses of oxides and oxynitrides, this method's mean error, and its root-mean-square error in a change, were: density 1% low and 5% (45 cases); Young's modulus 18% low and 21% (29 cases); index 1% high and 3% (34 cases); dielectric constant κ 3% low and 37% (76 cases); Tauc gap 13% low and 23% (31 cases, and 1 with no value). Over amorphous materials of all sorts, they were 1% high and 2% for 50 bond lengths, and 1% high and 13% for 53 coordination numbers. No formation energy or thermal conductivity was compared.", "properties": {"density": {"bar": "met", "least_change_taken_as_resolved": "12%"}, "Young's modulus": {"bar": "missed, with an error in a change of 21% (23% among films), against a bar of 11% and 64% for predicting no change", "least_change_taken_as_resolved": "26%"}, "refractive index": {"bar": "missed, with an error in a change of 4.1% among films, against a bar of 3.5% and 19% for predicting no change", "least_change_taken_as_resolved": "7%"}, "dielectric constant κ": {"bar": "missed, with an error in a change of 37% (45% among films), against a bar of 15% and 90% for predicting no change", "least_change_taken_as_resolved": "57%"}, "Tauc gap": {"bar": "missed, with an error in a change of 23%, against a bar of 9% and 39% for predicting no change", "least_change_taken_as_resolved": "26%"}, "mean bond length": {"bar": "missed, with an error in a change of 2.7% among films, against a bar of 2% and 22% for predicting no change", "least_change_taken_as_resolved": "4%"}, "mean coordination number": {"bar": "missed, with an error in a change of 13% (15% among films), against a bar of 10% and 69% for predicting no change", "least_change_taken_as_resolved": "17%"}}}, "caution": "Some of these results are doubtful; see the notes after them.", "atoms_in_the_cell": {"Al": 25, "B": 2, "La": 16, "N": 21, "O": 33}, "density_g_per_cm3": 4.725, "youngs_modulus_gpa": 127.315, "mean_coordination": 5.116, "mean_bond_length_angstrom": 2.199, "formation_energy_ev_per_atom": -2.594, "static_dielectric_constant": 19.298, "refractive_index": 2.071, "tauc_gap_ev": 4.161, "bulk_modulus_gpa": 106.596, "shear_modulus_gpa": 48.932, "electronic_dielectric_constant": 4.131, "hse06_gap_between_levels_at_gamma_ev": 4.035, "failures": [], "structure_from_the_learned_potential": {"cubic_cell_side_angstrom": 10.971, "positions_angstrom": {"Al": [[1.542, 7.316, 3.73], [0.373, 6.036, 8.46], [7.522, 9.855, 5.892], [9.834, 4.212, 0.258], [4.314, 7.471, 4.971], [5.096, 5.793, 7.265], [5.385, 2.868, 7.386], [7.946, 1.439, 7.687], [2.486, 8.234, 6.925], [6.554, 7.349, 2.619], [9.433, 3.596, 3.33], [7.389, 6.724, 5.47], [7.698, 5.303, 1.022], [9.095, 9.051, 3.229], [2.556, 3.638, 8.04], [9.811, 6.416, 3.303], [7.491, 3.582, 6.01], [1.571, 0.491, 7.662], [1.723, 2.242, 10.78], [6.997, 10.075, 1.036], [8.353, 10.384, 9.167], [5.209, 9.898, 3.559], [2.217, 9.597, 4.226], [7.384, 2.485, 9.933], [3.79, 1.942, 2.49]], "B": [[6.061, 1.925, 1.018], [1.215, 8.853, 1.494]], "La": [[9.783, 0.797, 0.814], [5.629, 8.71, 8.387], [1.187, 9.403, 9.694], [4.797, 4.544, 10.365], [1.423, 5.325, 0.863], [7.195, 1.346, 3.669], [5.358, 4.698, 3.723], [10.753, 2.665, 8.473], [10.222, 8.37, 6.356], [3.786, 1.076, 5.563], [8.05, 5.541, 8.709], [1.698, 4.384, 5.094], [9.644, 7.867, 0.381], [10.66, 1.031, 5.05], [4.093, 0.704, 9.897], [3.888, 7.992, 0.98]], "N": [[10.699, 5.326, 10.045], [6.77, 5.269, 6.408], [4.157, 7.385, 6.804], [2.146, 8.751, 2.6], [8.956, 10.073, 4.719], [4.168, 4.235, 7.454], [7.486, 10.648, 7.544], [5.688, 2.24, 10.647], [7.028, 3.025, 8.154], [8.101, 3.903, 10.792], [2.577, 3.573, 9.887], [9.426, 4.987, 2.005], [1.488, 8.275, 5.348], [1.236, 7.746, 0.519], [6.121, 5.73, 1.784], [1.785, 2.198, 6.929], [7.0, 0.905, 1.356], [1.383, 0.893, 9.532], [5.882, 9.04, 2.086], [5.97, 7.056, 4.318], [8.769, 1.247, 9.455]], "O": [[7.861, 3.67, 4.209], [2.811, 1.684, 1.079], [3.501, 5.819, 0.662], [7.467, 8.167, 6.534], [0.483, 9.988, 1.116], [8.313, 7.501, 2.623], [3.945, 9.198, 4.564], [6.192, 10.486, 4.911], [0.661, 5.823, 3.4], [9.399, 1.859, 2.854], [4.471, 0.499, 3.216], [2.657, 10.01, 7.485], [9.745, 9.353, 9.53], [7.068, 9.715, 10.262], [5.728, 6.369, 8.877], [4.584, 1.336, 7.79], [9.855, 6.51, 7.655], [5.953, 2.572, 5.658], [3.324, 2.992, 3.847], [1.325, 7.559, 8.14], [1.157, 4.726, 7.537], [8.89, 2.337, 6.444], [7.939, 6.615, 10.782], [5.422, 2.681, 2.082], [1.829, 0.268, 4.544], [3.187, 6.35, 4.09], [10.785, 3.41, 4.451], [9.085, 6.522, 4.916], [10.582, 8.076, 3.178], [3.926, 9.305, 10.03], [0.084, 2.853, 0.348], [10.968, 10.872, 7.118], [8.698, 9.826, 1.662]]}}, "structure_relaxed_by_dft": {"cubic_cell_side_angstrom": 10.955, "positions_angstrom": {"Al": [[1.505, 7.319, 3.722], [0.359, 6.021, 8.42], [7.506, 9.835, 5.884], [9.774, 4.183, 0.246], [4.312, 7.475, 4.968], [5.082, 5.782, 7.262], [5.397, 2.868, 7.381], [7.964, 1.435, 7.657], [2.477, 8.227, 6.908], [6.554, 7.361, 2.624], [9.414, 3.596, 3.311], [7.388, 6.72, 5.472], [7.673, 5.326, 1.024], [9.104, 9.034, 3.225], [2.566, 3.632, 8.023], [9.788, 6.409, 3.287], [7.476, 3.587, 5.986], [1.549, 0.5, 7.667], [1.726, 2.238, 10.768], [6.987, 10.068, 1.033], [8.372, 10.372, 9.142], [5.193, 9.904, 3.553], [2.207, 9.59, 4.21], [7.38, 2.482, 9.895], [3.788, 1.963, 2.5]], "B": [[6.039, 1.924, 0.997], [1.228, 8.795, 1.486]], "La": [[9.815, 0.767, 0.795], [5.634, 8.678, 8.396], [1.272, 9.368, 9.696], [4.781, 4.506, 10.413], [1.364, 5.278, 0.876], [7.192, 1.342, 3.675], [5.317, 4.701, 3.697], [10.752, 2.725, 8.482], [10.199, 8.441, 6.437], [3.79, 1.077, 5.576], [8.034, 5.525, 8.696], [1.703, 4.399, 5.08], [9.633, 7.873, 0.372], [10.656, 1.058, 5.039], [4.097, 0.666, 9.884], [3.901, 7.877, 1.034]], "N": [[10.627, 5.237, 9.952], [6.748, 5.269, 6.398], [4.147, 7.375, 6.8], [2.154, 8.73, 2.592], [8.952, 10.051, 4.721], [4.17, 4.217, 7.431], [7.505, 10.628, 7.527], [5.681, 2.217, 10.595], [7.058, 3.027, 8.114], [8.029, 3.905, 10.798], [2.545, 3.583, 9.866], [9.408, 4.988, 1.981], [1.461, 8.278, 5.34], [1.258, 7.684, 0.516], [6.095, 5.774, 1.769], [1.787, 2.193, 6.931], [6.956, 0.905, 1.367], [1.383, 0.884, 9.536], [5.864, 9.038, 2.084], [5.97, 7.074, 4.319], [8.774, 1.257, 9.434]], "O": [[7.837, 3.679, 4.179], [2.806, 1.708, 1.093], [3.477, 5.657, 0.864], [7.451, 8.153, 6.549], [0.483, 9.924, 1.077], [8.308, 7.497, 2.599], [3.93, 9.203, 4.561], [6.177, 10.474, 4.918], [0.65, 5.812, 3.386], [9.395, 1.862, 2.828], [4.489, 0.537, 3.236], [2.648, 10.003, 7.485], [9.765, 9.326, 9.475], [7.085, 9.711, 10.242], [5.695, 6.348, 8.888], [4.597, 1.34, 7.8], [9.821, 6.502, 7.628], [5.94, 2.564, 5.64], [3.317, 3.02, 3.85], [1.313, 7.541, 8.124], [1.179, 4.733, 7.503], [8.866, 2.32, 6.377], [7.93, 6.626, 10.759], [5.391, 2.714, 2.043], [1.826, 0.282, 4.512], [3.181, 6.352, 4.097], [10.769, 3.423, 4.429], [9.067, 6.532, 4.894], [10.589, 8.051, 3.105], [3.927, 9.23, 10.066], [0.073, 2.844, 0.348], [10.946, 10.853, 7.102], [8.687, 9.824, 1.665]]}}, "notes_on_the_results": {"known_limit": "Over the 6 cells of amorphous Al₅₈La₃₆B₆ oxynitride with 39% N, 4 of the 16 B atoms have only two neighbours. The learned potential's fast quench often leaves such atoms, so boron's coordination here, and the properties that depend on it, needn't be a real glass's. In the comparison with measurements, five of nine films with much La or Zr had a calculated κ of 1.6 to 1.8 times the measured one, though two of LaLuO₃ had a third too little. So a rise in κ that comes from adding either may not be real."}, "run_times": ["melt and quench on the learned potential PET-MAD-S 1.6 (with VASP's single points, to correct its pressure), 6 runs (97 to 99 atoms): 6,796 to 7,215 s each on 4 vCPUs (AMD EPYC).", "r²SCAN+rVV10 relaxation in VASP, 6 runs (97 to 99 atoms): 326 to 1,637 s each on 16 vCPUs (AMD EPYC, Intel Xeon).", "r²SCAN response to a field in VASP, 4 runs (97 atoms): 1,313 to 2,307 s each on 16 vCPUs (AMD EPYC, Intel Xeon).", "r²SCAN+rVV10 force constants in VASP, 4 runs (97 atoms): 756 to 905 s each on 16 vCPUs (AMD EPYC).", "r²SCAN+rVV10 elastic constants in VASP, 6 runs (97 to 99 atoms): 886 to 1,815 s each on 16 vCPUs (AMD EPYC).", "HSE06 levels in VASP, 4 runs (97 atoms): 156 to 326 s each on 16 vCPUs (AMD EPYC).", "r²SCAN optical spectrum in VASP, 4 runs (97 atoms): 703 to 1,294 s each on 16 vCPUs (AMD EPYC, Intel Xeon)."]}